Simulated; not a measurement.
{"formula": "C2H3O7PU", "space_group": "P2_1/c", "property": "core-level binding energy in X-ray photoemission", "of": {"line": "C 1s"}, "method": {"name": "HSE06 without the valence electrons' spin–orbit coupling, with a core electron taken out of one atom in a supercell of 112 atoms, and the valence electrons relaxed (ΔSCF)", "program": "dft", "known_error": "In our tests without moments, this calculation in HSE06 missed 25 measured lines of B to Ti by 0.45 eV on average, mostly on the low side."}, "notes": ["The hole leaves the supercell charged. The DFT code adds 0.61 eV for its periodic images, with the electrons' permittivity of 2.7 to 3.1 that it gives in r²SCAN.", "Counted from the valence band's top, an energy tells as much of that top as of the atom's charge, and a spectrum that is counted from the Fermi level would lie higher.", "The sites of C are numbered as the structure lists them, and a value without a site is the mean over its atoms.", "The energies are the calculation's own, with no measured line to set their scale. In the supercell, the DFT code's search for a lower state of the electrons was off. Satellites, vibrations and surfaces are left out.", "The remaining notes are on the crystal's structure and ground state.", "Where empty 5f levels set the gap, that in r²SCAN+rVV10 can be far narrower than a hybrid functional's, and we haven't tested it against measurement.", "With spin–orbit coupling a gap in r²SCAN+rVV10 is usually too narrow, so it needn't be nearer the real one than the gap without."], "caution": "The crystal's structure or ground state is in some doubt; see the notes after the results.", "structure": {"cell": {"a": 6.679, "b": 7.118, "c": 13.97, "beta": 103.78}, "sites": [["U", "4e", 0.1452, 0.1681, 0.2375], ["H", "4e", 0.1077, 0.6228, 0.0441], ["H", "4e", 0.3433, 0.4967, 0.0683], ["H", "4e", 0.5007, 0.6293, 0.4422], ["C", "4e", 0.2717, 0.6294, 0.0812], ["C", "4e", 0.3658, 0.7084, 0.539], ["P", "4e", 0.2924, 0.6674, 0.2105], ["O", "4e", 0.0535, 0.2036, 0.1092], ["O", "4e", 0.1552, 0.6651, 0.7247], ["O", "4e", 0.1877, 0.5017, 0.2508], ["O", "4e", 0.2258, 0.1392, 0.3668], ["O", "4e", 0.379, 0.5533, 0.5787], ["O", "4e", 0.4301, 0.7547, 0.9599], ["O", "4e", 0.4846, 0.1957, 0.2362]], "relaxed_in": "r²SCAN+rVV10", "starting_structure": "a measured one from the Crystallography Open Database"}, "values": {"binding_energy_from_the_valence_band_top_eV": 283.31, "binding_energy_from_the_valence_band_top_by_site_eV": {"C1": 281.24, "C2": 285.37}, "counted_from": "the valence band's top"}, "ground_state": {"method": "r²SCAN+rVV10", "program": "dft", "energy_above_hull_meV_per_atom": 128, "magnetic_order": "none"}, "notes_on_the_results": {"notes": ["The same calculation in plain r²SCAN gives a mean of 284.43 eV. Part of that difference is the core's own, and alike in all of the element's crystals.", "The remaining notes are on the crystal's structure and ground state.", "The ground state's band edges weren't searched for again with spin–orbit coupling, so its gap with that may be too wide."]}, "run_times": {"this_property": ["HSE06 single point (56 atoms, 8 k-points): 2.5 min on 16 vCPUs (AMD EPYC).", "r²SCAN DFPT permittivity and Born charges with their ground state (56 atoms, 36 k-points, 144-point k-mesh for the field's response in a reduced basis): 7.7 min on 16 vCPUs (AMD EPYC).", "pydefect, image-charge correction: 2 s on 4 vCPUs (AMD EPYC).", "HSE06 ΔSCF core-level binding energy from a ground state and a spin-polarised core-hole run, 2 runs (112 atoms, 4 k-points): 19 to 36 min each on 32 vCPUs (Intel Xeon).", "r²SCAN+rVV10 single point (56 atoms, 8 k-points): 26 s on 4 vCPUs (Intel Xeon).", "r²SCAN single point (56 atoms, 8 k-points): 39 s on 4 vCPUs (Intel Xeon).", "r²SCAN ΔSCF core-level binding energy from a ground state and a spin-polarised core-hole run, 2 runs (112 atoms, 4 k-points): 93 s to 2.8 min each on 16 vCPUs (AMD EPYC).", "Together these used 33 vCPU-hours."]}}